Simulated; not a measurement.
{"formula": "LaIrC", "space_group": "P4_2/mmc", "property": "plasma frequency and Fermi velocity", "method": {"name": "r²SCAN", "program": "The DFT code and BoltzTraP2 26.3.1", "known_error": "In our tests on 28 metals, its plasma frequencies missed the measured ones by 13% in the median and were mostly too high, most of all in the magnets Fe and FeSn, at 1.7 and 2.6 times the measured."}, "notes": ["BoltzTraP2 interpolated the bands from 175 irreducible k-points. The sums over the Fermi surface are at 300 K, without spin–orbit coupling. The plasma frequency is Drude's, unscreened. All electrons are taken to have one mean free path λ, which isn't calculated. Correlations that make electrons heavier are left out."], "values": {"plasma_frequency_eV": 5.02, "rms_fermi_velocity_1e5_m_per_s": 7.2, "resistivity_times_mean_free_path_1e-16_ohm_m2": 14.4, "lowest_plasma_frequency_eV": 2.97, "highest_plasma_frequency_eV": 5.78, "resistivity_times_mean_free_path_along_best_axis_1e-16_ohm_m2": 11.1, "resistivity_times_mean_free_path_along_worst_axis_1e-16_ohm_m2": 37.0}, "structure": {"cell": {"a": 3.855, "c": 7.719}, "sites": [["La", "2e", 0, 0, 0.25], ["Ir", "2b", 0.5, 0.5, 0], ["C", "2c", 0, 0.5, 0]], "relaxed_in": "r²SCAN", "starting_structure": "a calculated one, made by putting other elements into a structure from the Materials Project or the Crystallography Open Database and relaxing it with the learned potential PET-OMat"}, "ground_state": {"method": "r²SCAN", "program": "dft", "energy_above_hull_meV_per_atom": 0, "magnetic_order": "none"}, "notes_on_the_results": {"notes": ["The plasma frequency is 5.78 eV in the ab plane and 2.97 along c, with a root mean square of 5.02. On their own k-mesh, these sums have 0.36 states per eV and atom at the Fermi level.", "The resistivity times λ is 11.1 × 10⁻¹⁶ Ω m² in the ab plane and 37.0 along c, with a harmonic mean of 14.4."]}, "run_times": {"this_property": ["r²SCAN single point with band energies, 2 runs (6 atoms, 384 k-points): 10 s (bands at 75 k-points) and 15 s (bands at 175 k-points) on 4 vCPUs (AMD EPYC).", "r²SCAN single point with band energies (6 atoms, 384 k-points, bands at 320 k-points): 16 s on 16 vCPUs (AMD EPYC).", "BoltzTraP2, band interpolation and Boltzmann transport, 2 runs (6 atoms, 4 bands): 12 s (175 irreducible k-points) and 18 s (75 irreducible k-points) on 4 vCPUs (Intel Xeon).", "Together these used 7.9 vCPU-minutes."]}}